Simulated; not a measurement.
{"material": "amorphous SiO₂/largely crystalline HfO₂ with an oxide layer of Zr", "family": "dipole layers between amorphous silica and largely crystalline hafnia", "design": {"dopant": "Zr", "codopant": null, "share": 50}, "added_cations_1e14_per_cm2": {"Zr": 7.26}, "method": "Learned potentials made this structure. NEP89 quenched the two films, and PET-MAD relaxed them, and then, with every mass set to 25 u, melted the middle of the stack at 5000 K, held it at 3200 K for 4.5 ps, cooled it to 1400 K in 9 ps and then to 100 K, and relaxed it. r²SCAN at 500 eV (PAW, Γ point, dipole correction) then relaxed it for up to 12 steps, towards 0.12 eV/Å. Atoms tagged 0 stayed where the potentials put them, and those tagged 2 moved as one body. The undoped stacks' and crystalline oxides' values were calculated beforehand in the DFT code, with the same PAW files. A threshold shift is the vacuum step of a blank, which is the same stack with a layer of HfO₂, less this stack's.", "check_against_measurements": "This method missed its check: for six elements, differences between mean shifts were 0.32 V off, where 0.25 was allowed and predicting no change gives 0.44. That supports a large change's direction, and not its size. The other quantities are unchecked. No measured shift was compared for Zr.", "limits": "There is no silicon channel, gate metal or fixed charge, and the layer was put at the interface by hand. The potentials have no explicit long-range electrostatics. PET-MAD's energies favour large dipoles more than r²SCAN's do, so it probably exaggerates differences between layers. The slab's free faces can set its gap. The melt's height is fixed by an assumed volume for each oxide, which the added thickness mostly repeats.", "note": "This is one small glass. Its step scatters from glass to glass by 0.6 to 1.2 V, depending on the layer, so only the mean of many is a prediction. A state's shares are as the DFT code divides it among the atoms, and another division would give other shares.", "zero_of_the_shifts": "The blank only adds HfO₂ to HfO₂, which should shift nothing, yet its vacuum step lies 0.26 ± 0.05 V from that of the stack with no layer, for an unknown cause. So the zero of these shifts is unsure by about that much, and those from the blank were mostly more negative than the measured ones. This layer's mean shift is negative from the blank and positive from the stack with no layer, so the calculation doesn't show which way it moves a threshold.", "threshold_shift_of_all_cells_V": {"mean": -0.075, "standard_error": 0.065, "cells": 125, "mean_from_the_stack_with_no_layer": 0.199}, "r2SCAN": {"vacuum_step_hafnia_less_silica_eV": -1.173, "slab_gap_eV": 4.032, "highest_filled_state_shares": {"O": 0.93, "Si": 0.0, "Hf": 0.02, "Zr": 0.05}, "lowest_empty_state_shares": {"O": 0.35, "Si": 0.02, "Hf": 0.02, "Zr": 0.61}, "threshold_shift_V": -0.471, "largest_force_left_eV_per_angstrom": 0.045, "dopants": {"Zr": {"effective_coordination_number": 4.55, "oxygen_bond_angstrom": 2.044, "share_of_its_oxygens_on_Si": 0.34, "share_of_its_oxygens_on_Hf": 0.52}}, "Si_O_Si_bridges": 43, "oxygens_on_one_Si": 10, "O_O_bonds": 0}, "structure_from_the_learned_potentials": {"cell_angstrom": [10.5, 10.5, 29.0], "elements": "O Si Si O O Si Si O O Si O O Si O O O O O Si O O O O O O O O O Si O O Si O O O Si Si O O O Si O O O Si O O Si O O Si Si Si O Si O O O O Si O O Si Si Si O Si Si O O O O O O Hf O Hf Hf O O O O Hf Hf O Hf O O O O O O Hf Hf O O Hf Hf O O Hf O O Hf Hf O O O O Hf Hf O O Hf O O Hf O O O O O Hf O O Hf O Hf O Hf O O O O Hf O O O Hf O O O O Hf O O O Zr Zr O O Zr O O O Zr O Zr O O O O O Zr O O Zr Zr", "tags": "011101000001011010001111010101010000000011110111101000111001010111011001112211222121221112221211221122122221111211211122121212111222221211221121111111111111111111111111", "positions_angstrom": [[0.079, 10.281, 7.531], [9.859, 2.618, 10.174], [6.822, 6.546, 10.218], [0.684, 3.45, 9.628], [1.404, 2.57, 7.327], [7.044, 3.588, 8.924], [5.028, 10.358, 6.895], [2.867, 2.865, 5.217], [10.083, 4.404, 7.551], [9.795, 4.608, 5.939], [2.537, 8.238, 8.299], [8.472, 3.169, 9.529], [1.362, 2.436, 5.706], [9.534, 9.269, 12.028], [6.142, 0.04, 10.683], [9.0, 10.304, 5.372], [8.123, 7.112, 11.02], [5.268, 10.115, 8.474], [1.043, 3.939, 8.127], [8.203, 4.44, 5.588], [8.149, 9.532, 9.192], [5.767, 6.016, 11.333], [1.718, 1.752, 12.694], [0.391, 8.886, 9.84], [4.459, 1.349, 6.592], [1.834, 10.009, 11.578], [0.972, 0.906, 5.315], [6.185, 7.908, 9.535], [0.024, 10.211, 5.893], [4.096, 4.14, 12.113], [4.045, 9.175, 6.362], [5.406, 1.584, 10.748], [6.815, 3.069, 7.371], [0.403, 8.743, 5.372], [2.076, 5.134, 7.732], [9.358, 0.05, 8.583], [3.682, 5.298, 7.954], [0.218, 3.483, 5.178], [10.279, 6.094, 5.489], [7.656, 1.917, 5.252], [4.277, 5.441, 11.132], [0.954, 7.662, 12.197], [7.136, 5.269, 15.312], [3.841, 0.308, 13.229], [0.621, 7.326, 6.112], [4.011, 5.202, 9.544], [5.98, 1.906, 12.218], [6.509, 9.506, 9.413], [7.071, 8.942, 12.784], [2.228, 7.192, 5.902], [0.54, 9.046, 11.467], [4.264, 2.882, 6.063], [7.805, 0.562, 6.117], [8.265, 0.832, 7.662], [2.762, 0.764, 11.987], [5.868, 2.713, 9.697], [6.969, 5.241, 9.191], [6.435, 10.212, 6.113], [4.238, 3.925, 7.32], [1.592, 6.358, 11.516], [4.31, 6.599, 7.2], [1.239, 6.452, 9.924], [3.308, 7.849, 6.91], [3.956, 4.102, 13.749], [1.125, 7.746, 8.95], [9.931, 1.037, 9.734], [7.058, 3.302, 5.8], [8.387, 8.103, 12.331], [3.195, 6.525, 11.625], [5.545, 3.432, 5.183], [0.199, 7.421, 7.697], [9.862, 2.784, 11.758], [9.873, 7.186, 20.13], [3.771, 5.608, 14.359], [4.345, 3.755, 22.296], [0.463, 3.758, 23.77], [6.093, 9.062, 19.651], [3.347, 3.707, 18.432], [5.761, 5.51, 21.813], [3.231, 5.505, 22.008], [2.905, 0.254, 23.818], [4.644, 7.242, 20.119], [7.009, 2.004, 23.396], [0.756, 5.55, 19.657], [8.482, 5.506, 22.008], [7.01, 9.004, 23.396], [10.098, 8.888, 18.247], [7.115, 0.52, 19.382], [7.139, 3.655, 19.77], [8.154, 7.254, 23.82], [5.714, 3.758, 23.768], [5.758, 2.008, 21.81], [2.155, 5.792, 15.772], [1.76, 9.003, 23.397], [9.719, 2.039, 18.262], [1.851, 3.823, 19.826], [1.76, 5.504, 23.398], [4.346, 7.255, 22.297], [4.66, 2.097, 18.242], [5.306, 3.592, 14.516], [1.76, 2.004, 23.396], [0.464, 0.258, 23.769], [4.646, 9.058, 18.275], [9.597, 3.755, 22.296], [9.596, 7.257, 22.296], [0.463, 7.26, 23.772], [0.509, 2.009, 21.812], [0.505, 4.923, 14.969], [2.114, 2.038, 18.052], [6.081, 5.548, 19.744], [5.886, 2.035, 19.779], [3.232, 9.004, 22.008], [2.075, 5.673, 17.89], [8.629, 3.82, 18.422], [8.155, 0.254, 23.819], [9.862, 3.772, 20.175], [8.63, 7.202, 18.423], [3.609, 4.171, 16.482], [2.904, 7.252, 23.82], [3.231, 2.007, 22.007], [4.759, 5.5, 18.23], [8.482, 9.006, 22.008], [3.466, 7.358, 18.392], [2.906, 3.754, 23.821], [2.09, 9.09, 17.843], [9.595, 0.256, 22.295], [1.957, 0.276, 19.836], [3.434, 0.328, 18.303], [9.91, 0.194, 20.096], [4.345, 0.256, 22.295], [5.713, 0.259, 23.769], [0.511, 5.51, 21.813], [8.482, 2.006, 22.006], [5.713, 7.258, 23.771], [0.899, 9.059, 19.762], [0.51, 9.008, 21.812], [4.651, 0.284, 20.156], [6.898, 1.03, 14.582], [7.01, 5.504, 23.397], [5.76, 9.008, 21.813], [1.951, 7.3, 19.834], [4.588, 3.81, 20.18], [8.156, 3.754, 23.82], [0.718, 2.02, 19.644], [2.626, 3.286, 14.257], [1.279, 7.497, 15.431], [1.078, 5.003, 12.197], [5.169, 5.406, 16.112], [9.08, 5.901, 14.997], [1.276, 0.078, 15.205], [7.607, 2.955, 16.863], [6.064, 0.137, 13.153], [7.51, 8.908, 18.154], [7.157, 7.271, 19.975], [7.392, 5.569, 18.103], [0.494, 3.466, 13.256], [8.886, 7.079, 13.474], [7.303, 3.018, 14.952], [9.034, 3.643, 14.178], [9.913, 5.384, 18.152], [3.834, 0.522, 16.303], [9.34, 10.332, 16.328], [3.948, 6.977, 16.4], [2.784, 1.18, 14.888], [9.191, 7.291, 16.384], [3.778, 1.303, 10.809], [8.802, 0.088, 18.172], [0.437, 9.069, 16.294]]}, "structure_after_r2SCAN": {"cell_angstrom": [10.5, 10.5, 29.0], "elements": "O Si Si O O Si Si O O Si O O Si O O O O O Si O O O O O O O O O Si O O Si O O O Si Si O O O Si O O O Si O O Si O O Si Si Si O Si O O O O Si O O Si Si Si O Si Si O O O O O O Hf O Hf Hf O O O O Hf Hf O Hf O O O O O O Hf Hf O O Hf Hf O O Hf O O Hf Hf O O O O Hf Hf O O Hf O O Hf O O O O O Hf O O Hf O Hf O Hf O O O O Hf O O O Hf O O O O Hf O O O Zr Zr O O Zr O O O Zr O Zr O O O O O Zr O O Zr Zr", "tags": "011101000001011010001111010101010000000011110111101000111001010111011001112211222121221112221211221122122221111211211122121212111222221211221121111111111111111111111111", "positions_angstrom": [[0.079, 10.281, 7.531], [9.896, 2.612, 10.19], [6.896, 6.558, 10.195], [0.707, 3.448, 9.625], [1.404, 2.57, 7.327], [7.084, 3.584, 8.928], [5.028, 10.358, 6.895], [2.867, 2.865, 5.217], [10.083, 4.404, 7.551], [9.795, 4.608, 5.939], [2.537, 8.238, 8.299], [8.506, 3.166, 9.55], [1.362, 2.436, 5.706], [9.613, 9.277, 12.036], [6.202, 0.026, 10.668], [9.0, 10.304, 5.372], [8.193, 7.135, 11.0], [5.268, 10.115, 8.474], [1.043, 3.939, 8.127], [8.203, 4.44, 5.588], [8.173, 9.515, 9.171], [5.841, 6.05, 11.314], [1.843, 1.766, 12.724], [0.434, 8.893, 9.847], [4.459, 1.349, 6.592], [1.899, 10.025, 11.592], [0.972, 0.906, 5.315], [6.23, 7.899, 9.5], [0.024, 10.211, 5.893], [4.242, 4.149, 12.074], [4.045, 9.175, 6.362], [5.47, 1.564, 10.75], [6.815, 3.069, 7.371], [0.403, 8.743, 5.372], [2.076, 5.134, 7.732], [9.358, 0.05, 8.583], [3.682, 5.298, 7.954], [0.218, 3.483, 5.178], [10.279, 6.094, 5.489], [7.656, 1.917, 5.252], [4.36, 5.458, 11.105], [1.047, 7.67, 12.187], [7.455, 5.3, 15.37], [3.966, 0.314, 13.224], [0.621, 7.326, 6.112], [4.059, 5.202, 9.529], [6.059, 1.881, 12.216], [6.528, 9.5, 9.396], [7.167, 8.935, 12.802], [2.228, 7.192, 5.902], [0.615, 9.054, 11.469], [4.264, 2.882, 6.063], [7.805, 0.562, 6.117], [8.265, 0.832, 7.662], [2.858, 0.754, 12.009], [5.92, 2.702, 9.704], [7.026, 5.242, 9.179], [6.435, 10.212, 6.113], [4.238, 3.925, 7.32], [1.677, 6.368, 11.495], [4.31, 6.599, 7.2], [1.278, 6.454, 9.916], [3.308, 7.849, 6.91], [4.202, 4.126, 13.711], [1.133, 7.744, 8.949], [9.938, 1.033, 9.735], [7.058, 3.302, 5.8], [8.475, 8.101, 12.327], [3.28, 6.541, 11.598], [5.545, 3.432, 5.183], [0.199, 7.421, 7.697], [9.961, 2.777, 11.775], [10.285, 7.27, 20.08], [3.997, 5.646, 14.29], [4.773, 3.848, 22.243], [0.891, 3.851, 23.718], [6.475, 9.144, 19.602], [3.744, 3.786, 18.379], [6.189, 5.603, 21.76], [3.659, 5.598, 21.955], [3.333, 0.347, 23.766], [5.049, 7.321, 20.039], [7.437, 2.097, 23.344], [1.157, 5.632, 19.601], [8.91, 5.598, 21.956], [7.438, 9.096, 23.344], [10.468, 8.979, 18.219], [7.507, 0.603, 19.363], [7.544, 3.728, 19.732], [8.582, 7.346, 23.767], [6.142, 3.851, 23.715], [6.186, 2.101, 21.758], [2.435, 5.833, 15.738], [2.188, 9.096, 23.345], [10.13, 2.128, 18.216], [2.261, 3.903, 19.775], [2.188, 5.597, 23.346], [4.774, 7.348, 22.245], [5.046, 2.171, 18.185], [5.603, 3.697, 14.44], [2.188, 2.097, 23.344], [0.892, 0.351, 23.717], [5.038, 9.142, 18.21], [10.025, 3.848, 22.244], [10.024, 7.35, 22.244], [0.891, 7.352, 23.72], [0.937, 2.102, 21.76], [0.78, 4.963, 14.942], [2.501, 2.121, 17.978], [6.473, 5.63, 19.68], [6.285, 2.124, 19.724], [3.66, 9.097, 21.956], [2.458, 5.751, 17.858], [9.034, 3.902, 18.39], [8.583, 0.347, 23.766], [10.273, 3.871, 20.117], [9.011, 7.298, 18.408], [3.932, 4.226, 16.42], [3.332, 7.345, 23.768], [3.659, 2.1, 21.954], [5.17, 5.571, 18.126], [8.909, 9.098, 21.955], [3.84, 7.45, 18.318], [3.334, 3.847, 23.769], [2.471, 9.14, 17.804], [10.023, 0.349, 22.242], [2.366, 0.361, 19.774], [3.833, 0.403, 18.248], [10.325, 0.29, 20.048], [4.773, 0.349, 22.243], [6.141, 0.352, 23.716], [0.939, 5.602, 21.761], [8.91, 2.099, 21.954], [6.141, 7.351, 23.719], [1.306, 9.139, 19.71], [0.938, 9.101, 21.76], [5.052, 0.371, 20.099], [7.109, 1.09, 14.554], [7.438, 5.597, 23.345], [6.188, 9.101, 21.761], [2.357, 7.381, 19.794], [4.998, 3.909, 20.112], [8.584, 3.847, 23.768], [1.129, 2.102, 19.588], [2.905, 3.291, 14.241], [1.597, 7.536, 15.388], [1.199, 5.0, 12.166], [5.449, 5.492, 16.003], [9.371, 5.956, 15.001], [1.556, 0.116, 15.218], [7.933, 2.966, 16.895], [6.196, 0.153, 13.198], [7.892, 8.997, 18.123], [7.555, 7.361, 19.942], [7.824, 5.649, 18.108], [0.662, 3.459, 13.239], [9.014, 7.068, 13.446], [7.571, 3.044, 14.994], [9.286, 3.66, 14.216], [10.322, 5.466, 18.08], [4.201, 0.566, 16.237], [9.657, 10.396, 16.305], [4.253, 7.065, 16.318], [3.04, 1.238, 14.921], [9.534, 7.391, 16.337], [3.845, 1.296, 10.814], [9.174, 0.194, 18.153], [0.732, 9.096, 16.265]]}, "run_times": ["melt and quench of 2 cells with the learned potential PET-MAD, 64 runs (168 atoms): 2,068 to 5,684 s each on 4 vCPUs (AMD EPYC, Intel Xeon).", "r²SCAN relaxation, 127 runs (168 atoms): 86 to 1,013 s each on 16 vCPUs (AMD EPYC, Intel Xeon).", "HSE06 single point, 4 runs (168 atoms): 453 to 601 s each on 16 vCPUs (AMD EPYC)."]}